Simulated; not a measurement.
{"property": "migration barrier of a dopant or an impurity", "host": "BAs", "host_structure": "zinc-blende", "guest": "Sb", "defect": "interstitial Sb", "charge": 1, "unpaired_electrons": 0, "choice_of_charge": "A rough first look in r²SCAN tried the charges +3, +1, 0 and −1. This one was taken as the lowest of those over part of the gap. It needn't be the stable one at a given Fermi level.", "definition": "The highest point of the lowest path that was found on which the guest can travel without end in at least one direction, counted from the defect's lowest form (a form is a relaxed local minimum), at a fixed charge and spin. As for diffusion in equilibrium, the path needn't pass through that form, though a guest that starts there has to get out of it first. The guest may take a host atom's site while that atom stays beside it (within 3.3 Å for the lowest form, unless the path has a lower one, and about 4.7 Å on the way, or 0.3 Å more in the larger cell). It leaves out the energy to form the defect, and any trapping at others.", "method": "Plane-wave PAW DFT in our DFT code, on the host's r²SCAN lattice, with the supercell fixed and all atoms free. Forms were relaxed from many starts and joined by climbing-image elastic bands, in r²SCAN at 420 eV, in 64 sites with 2×2×2 k-points. The search then went on from its low forms and hops in 216 sites with one mean-value k-point. In all it took 318 relaxations and 255 bands in r²SCAN. r²SCAN's barrier is from single points on the deciding structures, at 520 eV with 2×2×2 k-points. HSE06's adds to each of those the change from r²SCAN to HSE06 in the 64-site cell, where both relaxed the forms and the bands. HSE06 had no search of its own. The barrier has no spin polarisation. Single points at 420 eV, with the searches' k-points, then tested the lowest form and the highest saddle against r²SCAN's triplet and, if that lay under 2.5 eV above, against a start with opposite spins. Warnings about magnetism can come from those. A charged cell has a uniform background, and no correction, which would nearly cancel in a barrier. There is no zero-point, thermal, spin–orbit or added dispersion term.", "known_errors": "Against measured barriers of interstitials, r²SCAN missed 13 in covalent semiconductors, mostly silicon, by 0.11 eV on average (at worst 0.75 too low); 5 of H, Li and He in TiO₂, SnO₂ and In₂O₃ by 0.42 eV on average (at worst 1.15 too low); and 10 loosely measured ones, most in nitrides, by 0.43 eV on average (at worst 1.15 too low). HSE06 did about as well. None was of a halogen or in HfO₂, ZrO₂ or Al₂O₃, and a measured barrier can include trapping or be along a harder direction. The search can miss a lower form or path. A second one, with other random starts and twice the effort, moved 3 of 97 barriers by over 0.1 eV. VASP, on the same structures, came within 0.02 eV of 18 r²SCAN barriers of closed-shell defects in hosts with a gap, on average, and 0.11 at worst.", "migration_barrier_eV": {"r2SCAN": 3.23, "HSE06": 3.21}, "r2SCAN_barrier_is_for_travel": "in all three dimensions", "directions": {"about": "These are r²SCAN's as relaxed, and those by extent count from form A. Directions and planes are in the conventional cell, and stand for their equivalents, which together may span more dimensions than one path does. All but the lowest had a lighter search, and so are upper bounds.", "r2SCAN_barriers_by_extent_of_travel_eV": {"in all three dimensions": 3.15}}, "path": {"about": "Structures and energies here are r²SCAN's as relaxed, before the final single points, and energies count from form A. A letter stands for all of a form's copies by symmetry, and a hop may be taken either way. Up to five of the lowest forms are listed, with those on the path. Other atoms than those named may lie well off their sites. A hop's end can differ from its form's energy, since with few k-points the copies do, and since nearly alike structures count as one form.", "forms": {"A": {"r2SCAN_energy_eV": 0.0, "is": "Sb 0.7 Å from a site of As, with a displaced B atom 3.1 Å from it, and a host atom on another element's site. Nearest to the guest are 3 B at 2.21 to 2.28 Å and 2 As at 2.56 to 2.65 Å."}, "B": {"r2SCAN_energy_eV": 0.33, "is": "Sb 0.6 Å from a site of B, with a displaced B atom 2.3 Å from it. Nearest to the guest are 1 B at 2.30 Å, 3 As at 2.47 Å and 1 As at 2.75 Å."}, "C": {"r2SCAN_energy_eV": 0.51, "is": "Sb on a site of As, with a displaced B atom 3.5 Å from it, and a host atom on another element's site. Nearest to the guest are 3 B at 2.17 to 2.19 Å and 1 As at 2.46 Å."}, "D": {"r2SCAN_energy_eV": 0.94, "is": "Sb 0.6 Å from a site of As, with a displaced B atom 3.5 Å from it, and a host atom on another element's site. Nearest to the guest are 3 B at 2.17 to 2.23 Å and 1 As at 2.61 Å."}, "E": {"r2SCAN_energy_eV": 1.01, "is": "Sb 0.4 Å from a site of B, with a displaced As atom 2.6 Å from it, and a host atom on another element's site. Nearest to the guest are 1 B at 2.36 Å and 4 As at 2.52 to 2.63 Å."}, "F": {"r2SCAN_energy_eV": 1.14, "is": "Sb on a site of As, with a displaced As atom 3.1 Å from it. Nearest to the guest are 4 B at 2.20 to 2.23 Å."}, "G": {"r2SCAN_energy_eV": 1.16, "is": "Sb on a site of As, with a displaced As atom 2.9 Å from it. Nearest to the guest are 4 B at 2.19 to 2.25 Å."}, "H": {"r2SCAN_energy_eV": 1.29, "is": "Sb 0.7 Å from a site of As, with a displaced B atom 2.8 Å from it, and a host atom on another element's site. Nearest to the guest are 3 B at 2.11 to 2.13 Å and 1 As at 2.45 Å."}, "I": {"r2SCAN_energy_eV": 1.38, "is": "Sb 0.3 Å from a site of As, with a displaced B atom 3.3 Å from it, and a host atom on another element's site. Nearest to the guest are 3 B at 2.18 to 2.19 Å and 1 As at 2.48 Å."}, "J": {"r2SCAN_energy_eV": 1.46, "is": "Sb 0.3 Å from a site of As, with a displaced B atom 3.3 Å from it, and a host atom on another element's site. Nearest to the guest are 3 B at 2.17 to 2.18 Å and 1 As at 2.48 Å."}, "K": {"r2SCAN_energy_eV": 1.49, "is": "Sb on a site of As, with a displaced As atom 2.5 Å from it. Nearest to the guest are 3 B at 2.18 to 2.23 Å, 1 As at 2.50 Å and 1 B at 2.70 Å."}, "L": {"r2SCAN_energy_eV": 1.53, "is": "Sb 0.6 Å from a site of As, with a displaced B atom 2.5 Å from it, and a host atom on another element's site. Nearest to the guest are 3 B at 2.12 to 2.20 Å, 1 B at 2.47 Å and 1 As at 2.47 Å."}, "M": {"r2SCAN_energy_eV": 1.86, "is": "Sb 0.5 Å from a site of As, with a displaced As atom 2.8 Å from it. Nearest to the guest are 4 B at 2.13 to 2.25 Å."}, "N": {"r2SCAN_energy_eV": 1.9, "is": "Sb on a site of As, with a displaced B atom 2.9 Å from it, and a host atom on another element's site. Nearest to the guest are 3 B at 2.16 to 2.18 Å and 1 As at 2.48 Å."}, "O": {"r2SCAN_energy_eV": 1.96, "is": "Sb 0.4 Å from a site of As, with a displaced B atom 2.1 Å from it, and a host atom on another element's site. Nearest to the guest are 4 B at 2.10 to 2.33 Å and 1 As at 2.55 Å."}, "P": {"r2SCAN_energy_eV": 2.56, "is": "Sb 0.9 Å from a site of As, with a displaced As atom 2.3 Å from it. Nearest to the guest are 2 B at 2.09 to 2.14 Å and 1 As at 2.31 Å."}, "Q": {"r2SCAN_energy_eV": 2.93, "is": "Sb between the sites. Nearest to the guest are 1 B at 2.05 Å and 2 As at 2.42 to 2.44 Å."}}, "hops": [{"hop": 1, "between": ["O", "A"], "largest_moves": "B by 1.4 Å", "r2SCAN_energies_along_it_eV": [1.96, 2.87, 1.79, 0.67, 0.0]}, {"hop": 2, "between": ["H", "O"], "largest_moves": "As by 0.9 Å and Sb by 0.4 Å", "r2SCAN_energies_along_it_eV": [1.29, 1.41, 1.81, 2.03, 1.96]}, {"hop": 3, "between": ["L", "H"], "largest_moves": "B by 0.7 Å and B by 0.5 Å", "r2SCAN_energies_along_it_eV": [1.53, 1.59, 1.5, 1.34, 1.29]}, {"hop": 4, "between": ["N", "L"], "largest_moves": "B by 0.8 Å, As by 0.7 Å and As by 0.7 Å", "r2SCAN_energies_along_it_eV": [1.9, 2.08, 2.27, 1.85, 1.53]}, {"hop": 5, "between": ["D", "N"], "largest_moves": "B by 1.3 Å and Sb by 0.4 Å", "r2SCAN_energies_along_it_eV": [0.94, 1.09, 1.32, 1.46, 1.54, 1.88, 1.88, 2.09, 1.9]}, {"hop": 6, "between": ["C", "D"], "largest_moves": "B by 1.3 Å", "r2SCAN_energies_along_it_eV": [0.53, 0.72, 1.25, 1.83, 1.49, 1.08, 0.94]}, {"hop": 7, "between": ["I", "C"], "largest_moves": "B by 1.4 Å", "r2SCAN_energies_along_it_eV": [1.38, 1.54, 1.43, 1.22, 0.9, 0.53]}, {"hop": 8, "between": ["J", "I"], "largest_moves": "As by 0.9 Å", "r2SCAN_energies_along_it_eV": [1.46, 1.63, 1.54, 1.45, 1.46]}, {"hop": 9, "between": ["M", "J"], "largest_moves": "B by 1.5 Å and As by 1.2 Å", "r2SCAN_energies_along_it_eV": [1.86, 2.17, 2.5, 2.19, 1.68, 1.44]}, {"hop": 10, "between": ["K", "M"], "largest_moves": "B by 1.0 Å", "r2SCAN_energies_along_it_eV": [1.49, 1.57, 1.76, 1.84, 1.82]}, {"hop": 11, "between": ["P", "K"], "largest_moves": "As by 1.1 Å and Sb by 0.7 Å", "r2SCAN_energies_along_it_eV": [2.56, 2.57, 2.28, 1.62, 1.47]}, {"hop": 12, "between": ["Q", "P"], "largest_moves": "Sb by 1.1 Å", "r2SCAN_energies_along_it_eV": [2.93, 3.15, 3.04, 2.86, 2.62, 2.56], "is_the_highest": true}], "a_sequence_of_hops_that_repeats": [1, 2, 3, 4, 5, 6, 7, 8, 9, 10, 11, 12, 12, 11, 10, 9, 8, 7, 6, 5, 4, 3, 2, 1], "at_the_highest_saddle": "Nearest to the guest are 1 B at 2.03 Å, 1 As at 2.39 Å and 1 B at 2.41 Å."}, "r2SCAN_as_relaxed_by_sites_in_the_supercell_eV": {"64": 3.22, "216": 3.15, "64, for the larger cell's form and saddle": 3.27}, "structures": {"about": "The cells are the host's r²SCAN ones. The atoms are those within 4.5 Å of the guest, in Å from it, as r²SCAN relaxed them. The saddle needn't lie beside the lowest form.", "space_group": "F-43m (216)", "conventional_cell_ang": [[4.784, 0.0, 0.0], [0.0, 4.784, 0.0], [0.0, 0.0, 4.784]], "supercell_ang": [[0.0, -14.351, 0.0], [-14.351, 0.0, 0.0], [0.0, 0.0, -14.351]], "lowest_form": ["Sb 0.00 0.00 0.00", "B 1.71 1.09 -0.89", "B -0.89 1.09 1.71", "B -0.92 -1.87 -0.92", "As -1.76 0.58 -1.77", "As 1.61 -1.37 1.61", "B -2.02 -1.29 -2.02", "As 0.55 2.37 -2.03", "As -2.03 2.37 0.55", "As 0.49 -2.77 -2.00", "As -2.00 -2.77 0.49", "As 2.86 -0.22 -1.97", "As -1.97 -0.22 2.86", "B -3.26 1.25 -0.65", "B -0.65 1.25 -3.26", "B -0.74 3.43 -0.74", "As 0.44 2.18 2.84", "As 2.84 2.18 0.44", "B 1.63 -1.43 -3.12", "B -3.12 -1.43 1.63", "B 1.64 3.37 1.64", "As 3.00 -2.77 0.33", "As 0.33 -2.77 3.00", "As 3.01 -0.10 3.01", "B 1.68 -3.90 -0.77", "B -0.77 -3.90 1.68", "As -4.31 -0.20 0.42", "As 0.42 -0.20 -4.31", "B 4.08 -1.41 -0.78", "B -0.78 -1.41 4.08"], "highest_saddle": ["Sb 0.00 0.00 0.00", "B 0.12 1.14 1.67", "As 2.16 -0.73 -0.71", "B 0.37 -1.71 -1.65", "As -1.03 2.33 -0.31", "B -2.03 -1.48 0.97", "B -2.10 0.90 -1.49", "As -1.04 -0.28 2.51", "As -0.88 -0.36 -2.75", "As -0.86 -2.80 -0.27", "As -3.26 -0.31 -0.24", "B 2.86 -1.61 0.97", "B 2.90 0.91 -1.58", "As 1.60 2.20 2.33", "B 0.36 3.31 -1.45", "As 1.54 2.06 -2.64", "As 1.52 -2.68 2.13", "B 0.34 -1.51 3.42", "B 0.35 0.86 -3.86", "B 0.35 -3.93 0.94", "B -2.13 3.36 1.04", "As 1.59 -2.85 -2.77", "B -2.21 0.94 3.55", "B 2.73 3.26 0.95", "B 2.76 0.87 3.40", "As 3.95 2.07 -0.25", "As -3.29 2.09 2.20"]}, "warnings_in_any_run_including_those_set_aside": {"cutoff_below_recommended": "The cutoff of 420 eV is below the recommended 500 eV.", "barrier_in_doubt": "The path is highest at an end point, so it has no barrier, to the accuracy of force_tolerance.", "neb_end_point": "The last end point has a residual force of 0.511 eV/Å, so the barrier from this end point is underestimated.", "lost_moment": "An atom or the cell lost its initial magnetic moment."}, "run_times": ["a first look at one charge, with several r²SCAN relaxations side by side, in our DFT code (65 atoms): 529 s on 16 vCPUs (AMD EPYC).", "a stretch of the search, which is many r²SCAN relaxations and elastic bands, in our DFT code, 15 runs (65 to 217 atoms): 1,710 to 7,116 s each on 16 vCPUs (AMD EPYC).", "r²SCAN single point, in our DFT code, 2 runs (65 atoms): 31 to 32 s each on 16 vCPUs (AMD EPYC).", "r²SCAN single point, at the higher cutoff and on the finer mesh, in our DFT code, 3 runs (217 atoms): 164 to 260 s each on 16 vCPUs (AMD EPYC, Intel Xeon).", "relaxations in r²SCAN and then in HSE06, in our DFT code (65 atoms): 120 s on 16 vCPUs (AMD EPYC).", "elastic bands in r²SCAN and then in HSE06, with their ends' relaxations, in our DFT code, 2 runs (65 atoms): 678 to 684 s each on 16 vCPUs (AMD EPYC).", "HSE06 single point, in our DFT code (65 atoms): 74 s on 16 vCPUs (AMD EPYC).", "r²SCAN single points that test a closed shell against spin-polarised states, in our DFT code (217 atoms): 431 s on 16 vCPUs (AMD EPYC).", "r²SCAN and HSE06 single points that test a closed shell against spin-polarised states, in our DFT code, 2 runs (65 atoms): 442 to 518 s each on 16 vCPUs (AMD EPYC)."]}